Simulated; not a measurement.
{"formula": "Rb3NbF7", "space_group": "Cm", "property": "band gap", "method": {"name": "HSE06, without phonons or spin–orbit coupling", "program": "dft", "known_error": "In our one test on a magnet of a 4d or 5d metal HSE06's gap was about 2 eV wider than the measured one, and in 44 magnetic insulators of 3d metals it missed by 0.7 eV on average."}, "notes": ["An atomic sphere holds only a third to three quarters of a 4d or 5d ion's spin.", "Coordinates of k are in the reciprocal axes of the conventional cell.", "The remaining notes are on the crystal's structure and ground state.", "r²SCAN can choose the wrong magnetic order, or give one to a crystal that really has none."], "caution": "The crystal's structure or ground state is in some doubt; see the notes after the results.", "values": {"band_gap_eV": 2.19, "gap_type": "direct", "valence_top_at": "zone-boundary point k = (0.5, 0.5, −0.5)", "conduction_bottom_at": "zone-boundary point k = (0.5, 0.5, −0.5)", "least_direct_gap_eV": 2.19, "sizes_of_the_largest_moments_within_atomic_spheres_μB": {"Nb": 0.52}}, "structure": {"cell": {"a": 8.796, "b": 8.49, "c": 6.989, "beta": 124.41}, "sites": [["Rb", "2a", 0, 0, 0], ["Rb", "4b", 0.006, 0.2639, 0.5051], ["Nb", "2a", 0.4573, 0, 0.9703], ["F", "2a", 0.1727, 0, 0.7625], ["F", "2a", 0.3669, 0, 0.1831], ["F", "2a", 0.6288, 0, 0.8623], ["F", "4b", 0.135, 0.3372, 0.2052], ["F", "4b", 0.3817, 0.2082, 0.7853]], "relaxed_in": "r²SCAN", "starting_structure": "a calculated one from the Alexandria database"}, "ground_state": {"method": "r²SCAN", "program": "dft", "energy_above_hull_meV_per_atom": 21, "band_gap_eV": 0.6, "magnetic_order": "ferromagnetic", "kind_of_order_is_decided_in_this_method": false}, "notes_on_the_results": {"notes": ["Both edges belong to the majority spin.", "The conduction bands are as low at the zone-boundary point k = (0, 1, 0), to within 0.01 eV.", "The remaining notes are on the crystal's structure and ground state.", "The magnetic order is undecided, since the lowest states are too close to rank with confidence."]}, "run_times": {"this_property": ["HSE06 single point with band energies (11 atoms, 32 k-points, bands at 3 k-points, spin-polarised): 18 s on 16 vCPUs (AMD EPYC)."]}}